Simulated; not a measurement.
{"formula": "NaLi2NpCl6", "space_group": "R3", "property": "magnetic ground state among collinear orders", "method": {"name": "r²SCAN+U (U = 1 eV on Np)", "program": "dft", "known_error": "Our tests don't give its error for the magnetic order of a compound of Np or Pu, and it can choose the wrong order, or give one to a crystal that really has none."}, "notes": ["The moments are spins alone, and a site's is that within a sphere whose radius is about 0.4 of its atom's shortest bond.", "The values with spin–orbit coupling rest on a further run, with no atom moved and the spins started along c. All the others leave it out. A small change in an actinide's spin doesn't show that the coupling matters little.", "The moments on neptunium are the spins alone, without the orbital moment, which opposes the spin and is usually as large or larger. The real moments on neptunium, and their order, may be quite different, or they may vanish."], "caution": "Some of these results are doubtful; see the notes after them.", "structure": {"cell": {"a": 6.716, "c": 18.298}, "sites": [["Na", "3a", 0, 0, 0], ["Li", "3a", 0, 0, 0.2057], ["Li", "3a", 0, 0, 0.7029], ["Np", "3a", 0, 0, 0.5034], ["Cl", "9b", 0.0397, 0.3415, 0.7723], ["Cl", "9b", 0.0486, 0.7045, 0.2726]], "relaxed_in": "r²SCAN+U (U = 1 eV on Np)", "starting_structure": "a calculated one from the Alexandria database"}, "values": {"magnetic_order": "ferromagnetic", "kind_of_order_is_decided_in_this_method": false, "net_moment_μB_per_formula_unit": 4.0, "magnetisation_T": 0.2, "site_moments_μB": {"Np": 3.7}, "with_spin_orbit": {"sizes_of_spin_moments_μB": {"Np": 3.57}, "net_spin_moment_μB_per_formula_unit": 3.88}, "without_it_on_the_same_k_points": {"sizes_of_spin_moments_μB": {"Np": 3.7}, "net_spin_moment_μB_per_formula_unit": 4.0}, "list_of_orders": [{"order": "parallel spins", "energy_meV_per_magnetic_atom": 0}, {"order": "spins opposed in 2/3 of the Np–Np pairs at 6.72 Å and 1/3 at 7.23 Å", "energy_meV_per_magnetic_atom": 0.1}, {"order": "spins opposed in none of the Np–Np pairs at 6.72 Å and all at 7.23 Å", "energy_meV_per_magnetic_atom": 0.1}, {"order": "spins opposed in 2/3 of the Np–Np pairs at 6.72 Å and 2/3 at 7.23 Å", "energy_meV_per_magnetic_atom": 0.1}]}, "ground_state": {"method": "r²SCAN+U", "program": "dft", "energy_above_hull_meV_per_atom": 46}, "notes_on_the_results": {"notes": ["By their coarse meshes of k-points, the list's energies can be several meV off.", "The lowest orders that were compared lie within 1 meV per magnetic atom of each other, so in this method the crystal would order only below about 10 K, if at all, unless other pairs of spins couple more strongly.", "The magnetic order is undecided, since the lowest states are too close to rank with confidence. One of them has opposed spins and no net moment, and the values are for another.", "This is the lowest state found from four collinear starts. The list's distances and energies, per Np, are from rougher runs with fewer k-points, on the structure relaxed from parallel spins. With the full k-points, and relaxed only where that promised a gain, the best other state lies 0.1 meV per Np higher.", "The electrons with a U may settle in several states, and this is the lowest that a search found in this cell."]}}